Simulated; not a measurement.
{"formula": "La6Ge2Te3Se", "space_group": "C2/m", "property": "relaxed structure and formation energy", "method": {"name": "r²SCAN+rVV10", "program": "dft"}, "notes": ["A learned potential took the relaxation's first steps, and DFT finished it. No distortion of lower symmetry was looked for, except any that an order of spins or orbitals brings, so the crystal may be unstable against one.", "The values with spin–orbit coupling rest on a further run, with no atom moved. All the others leave it out.", "The hull is built from a list of measured and predicted phases of these elements, in the same method. Most of those were relaxed by a learned potential and then loosely by DFT, which in a few left the potential's cell as it was.", "The states at the Fermi level are averaged over about 0.1 eV.", "A label such as La1 counts that element's sites, in the structure's order.", "Our list of phases has no other structure of this formula, so none was compared."], "values": {"formation_energy_eV_per_atom": -1.716, "energy_above_hull_meV_per_atom": 9, "cohesive_energy_eV_per_atom": 5.36, "band_gap_eV": 0.0, "states_at_fermi_level_per_eV_per_atom": 0.37, "unenhanced_sommerfeld_coefficient_mJ_per_K2_per_mol_of_atoms": 0.87, "density_g_per_cm3": 6.24, "volume_Å3_per_atom": 31.92, "magnetic_order": "none", "formation_energy_with_spin_orbit_eV_per_atom": -1.714, "band_gap_with_spin_orbit_eV": 0.0, "states_at_fermi_level_with_spin_orbit_per_eV_per_atom": 0.37, "dimensions_of_bonding": 3, "is_polar": false, "nearest_neighbours_Å": {"La–Ge": 2.99, "La–Se": 3.1, "La–Te": 3.25}, "neighbours": {"La1": "2 Ge at 3.04 Å, 1 Se at 3.12 Å and 3 Te (1 at 3.27 and 2 at 3.29 Å)", "La2": "3 Ge (2 at 3.08 and 1 at 3.09 Å) and 3 Te (1 at 3.29 and 2 at 3.30 Å)", "La3": "1 Ge at 2.99 Å, 2 Se at 3.10 Å and 3 Te (2 at 3.25 and 1 at 3.28 Å)", "Ge": "6 La at 2.99 to 3.09 Å [octahedron, angles 86 to 94°]", "Te1 and Te2": "6 La at 3.25 to 3.30 Å [TeLa₆ octahedron, angles 84 to 95°]", "Se": "6 La (4 at 3.10 and 2 at 3.12 Å) [SeLa₆ octahedron, angles 86 to 94°]"}, "lowest_mixture_of_other_formulas": [{"formula": "La3GeTe2", "space_group": "Fddd", "share_of_atoms": 0.75, "formation_energy_eV_per_atom": -1.658, "structure_is_from": "Alexandria"}, {"formula": "La3GeSe2", "space_group": "Immm", "share_of_atoms": 0.25, "formation_energy_eV_per_atom": -1.928, "structure_is_from": "OQMD"}], "energy_above_that_mixture_meV_per_atom": 9}, "structure": {"cell": {"a": 19.65, "b": 4.459, "c": 9.03, "beta": 104.49}, "sites": [["La", "4i", 0.1642, 0, 0.6008], ["La", "4i", 0.1724, 0, 0.069], ["La", "4i", 0.4923, 0, 0.2571], ["Ge", "4i", 0.3348, 0, 0.1702], ["Te", "2a", 0, 0, 0], ["Te", "4i", 0.3353, 0, 0.6664], ["Se", "2c", 0, 0, 0.5]], "relaxed_in": "r²SCAN+rVV10", "before_relaxation": {"source": "a calculated one from the Alexandria database", "space_group": "C2/m", "cell": {"a": 19.716, "b": 4.474, "c": 9.055, "beta": 104.46}, "sites": [["La", "4i", 0.1639, 0, 0.5999], ["La", "4i", 0.1722, 0, 0.0689], ["La", "4i", 0.4926, 0, 0.2576], ["Ge", "4i", 0.3347, 0, 0.1703], ["Te", "2a", 0, 0, 0], ["Te", "4i", 0.335, 0, 0.6668], ["Se", "2c", 0, 0, 0.5]]}}, "notes_on_the_results": {"notes": ["Through its 3 Te and 1 Se, La1 shares edges with 5 La, and corners with 10 La (La–Se/Te–La 84 to 180°). Through its 3 Te, La2 shares edges with 3 La, and corners with 9 La (La–Te–La 84 to 180°). Through its 3 Te and 2 Se, La3 shares edges with 8 La, and corners with 9 La (La–Se/Te–La 85 to 180°). That count leaves out Ge.", "The formation energy is relative to double hcp La, diamond Ge, trigonal Te and trigonal Se.", "The relaxed crystal is itself among the listed phases, one from Alexandria.", "No lower state came from starting with parallel spins. The first, coarse run had moments, which died in the relaxation."], "on_the_method": {"known_error": "On compounds with a large volume per atom in our tests, it missed measured formation enthalpies by 0.06 eV per atom and volumes by 1.7% on average. Its competing phases and elements may have used any of our builds. Put on one zero, their energies agreed within 0.13 meV per atom in nine of ten, but about one magnetic run in fifty ended in another state."}}, "run_times": {"relaxation_and_ground_state": ["The learned potential PET-MAD, first guess at the structure, which DFT may not use (12 atoms): 13 s on 4 vCPUs (AMD EPYC).", "r²SCAN+rVV10 single point (12 atoms, 24 k-points, spin-polarised): 24 s on 4 vCPUs (AMD EPYC).", "r²SCAN+rVV10 single point, 4 runs (12 atoms): from 10 s (96 k-points, light settings) to 21 s (270 k-points) on 16 vCPUs (AMD EPYC), summing to 61 s.", "r²SCAN+rVV10 relaxation, 2 runs (12 atoms, 108 k-points, spin-polarised, 5 steps): 34 to 51 s each on 16 vCPUs (AMD EPYC).", "r²SCAN+rVV10 single point with band energies (12 atoms, 135 k-points, bands at 196 k-points): 14 s on 16 vCPUs (AMD EPYC).", "r²SCAN+rVV10 single point with density of states (12 atoms, 80 k-points, 640-point k-mesh for the density of states): 26 s on 16 vCPUs (AMD EPYC).", "r²SCAN+rVV10+SOC single point with density of states (12 atoms, 80 k-points, 640-point k-mesh for the density of states): 1.7 min on 16 vCPUs (AMD EPYC).", "Together these used 80 vCPU-minutes."]}}